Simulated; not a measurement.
{"material": "amorphous SiO₂/largely crystalline HfO₂ with an oxide layer of 50% Dy and 50% La", "family": "dipole layers between amorphous silica and largely crystalline hafnia", "design": {"dopant": "La", "codopant": "Dy", "share": 50}, "added_cations_1e14_per_cm2": {"Dy": 3.63, "La": 3.63}, "method": "Learned potentials made this structure. NEP89 quenched the two films, and PET-MAD relaxed them, and then, with every mass set to 25 u, melted the middle of the stack at 5000 K, held it at 3200 K for 4.5 ps, cooled it to 1400 K in 9 ps and then to 100 K, and relaxed it. r²SCAN in our DFT code at 500 eV (PAW, Γ point, dipole correction) then relaxed it for up to 12 steps, towards 0.12 eV/Å. Atoms tagged 0 stayed where the potentials put them, and those tagged 2 moved as one body. The undoped stacks' and crystalline oxides' values were calculated beforehand in our DFT code, with the same PAW files. A threshold shift is the vacuum step of a blank, which is the same stack with a layer of HfO₂, less this stack's. The learned potential is poor for open 4f shells, so it melted Y in place of Dy, and only the DFT relaxation tells the two apart. There Dy is trivalent, with its 4f electrons held in the core, so their levels are left out of the gap.", "check_against_measurements": "This method missed its check: for six elements, differences between mean shifts were 0.32 V off, where 0.25 was allowed and predicting no change gives 0.44. That supports a large change's direction, and not its size. The other quantities are unchecked. Measured with Dy alone, in other stacks: about −0.25 V from a 1 nm cap, of which an unknown share reached the interface (Van Elshocht et al., Journal of Vacuum Science and Technology B 27, 209, 2009).", "limits": "There is no silicon channel, gate metal or fixed charge, and the layer was put at the interface by hand. The potentials have no explicit long-range electrostatics. PET-MAD's energies favour large dipoles more than r²SCAN's do, so it probably exaggerates differences between layers. The slab's free faces can set its gap. The melt's height is fixed by an assumed volume for each oxide, which the added thickness mostly repeats.", "note": "This is one small glass. Its step scatters from glass to glass by 0.6 to 1.2 V, depending on the layer, so only the mean of many is a prediction. A state's shares are as our DFT code divides it among the atoms, and another division would give other shares.", "caution": "Some of these results are doubtful; see the notes after them.", "zero_of_the_shifts": "The blank only adds HfO₂ to HfO₂, which should shift nothing, yet its vacuum step lies 0.26 ± 0.05 V from that of the stack with no layer, for an unknown cause. So the zero of these shifts is unsure by about that much, and those from the blank were mostly more negative than the measured ones.", "threshold_shift_of_all_cells_V": {"mean": -0.479, "standard_error": 0.073, "cells": 128, "mean_from_the_stack_with_no_layer": -0.215}, "r2SCAN": {"vacuum_step_hafnia_less_silica_eV": -0.974, "slab_gap_eV": 4.057, "highest_filled_state_shares": {"O": 0.94, "Si": 0.0, "Hf": 0.03, "La": 0.01, "Dy": 0.02}, "lowest_empty_state_shares": {"O": 0.4, "Si": 0.0, "Hf": 0.6, "La": 0.0, "Dy": 0.0}, "threshold_shift_V": -0.546, "largest_force_left_eV_per_angstrom": 0.058, "dopants": {"Dy": {"effective_coordination_number": 5.66, "oxygen_bond_angstrom": 2.267, "share_of_its_oxygens_on_Si": 0.3, "share_of_its_oxygens_on_Hf": 0.65}, "La": {"effective_coordination_number": 4.86, "oxygen_bond_angstrom": 2.404, "share_of_its_oxygens_on_Si": 0.5, "share_of_its_oxygens_on_Hf": 0.39}}, "Si_O_Si_bridges": 43, "oxygens_on_one_Si": 10, "O_O_bonds": 0}, "structure_from_the_learned_potentials": {"cell_angstrom": [10.5, 10.5, 30.0], "elements": "O Si O Si O O O Si O O Si Si O O Si Si O Si O Si O O O O O O Si O O Si Si O Si O O O O O O O O O Si O Si Si Si Si O O O O O O O O Si Si O O O O Si Si O O Si O O O O Si O O Hf O Hf O O O O O O O Hf Hf O Hf O O O O O O O O O O O Hf O Hf O O O Hf Hf O Hf O Hf O O O O Hf O O O O O Hf Hf Hf O Hf O Hf O O O O O Hf Hf O Hf Hf Hf O Hf O Hf O La O O O Dy O La O O O O La Dy Dy O Dy La O O O", "tags": "10011010111001110001011000111001110010000001100101111000100010110011111012112111111111122212211122222221211122212221212122211111222121122221112211111111111111111111", "positions_angstrom": [[5.7, 8.2, 15.58], [8.084, 5.656, 6.897], [2.458, 1.23, 8.093], [0.831, 1.519, 12.146], [4.324, 6.235, 10.228], [4.621, 7.228, 5.802], [2.486, 3.256, 10.101], [8.967, 0.831, 7.481], [3.842, 7.333, 12.508], [5.744, 8.328, 10.796], [2.955, 3.568, 11.611], [7.81, 8.662, 7.098], [7.625, 8.585, 8.731], [8.362, 6.925, 10.846], [2.365, 6.633, 12.365], [6.636, 9.27, 9.842], [8.011, 5.58, 8.525], [2.859, 3.557, 6.064], [8.404, 7.239, 6.57], [7.754, 7.012, 12.349], [5.014, 1.647, 7.54], [6.235, 6.338, 12.298], [9.935, 2.253, 11.66], [6.356, 9.006, 6.466], [0.539, 3.223, 8.261], [4.599, 8.04, 8.265], [5.826, 2.43, 11.588], [9.195, 4.542, 10.778], [4.424, 1.476, 15.765], [5.016, 5.669, 6.216], [3.93, 6.607, 8.692], [5.534, 1.205, 12.55], [1.222, 7.394, 9.506], [2.511, 5.011, 12.234], [9.648, 1.973, 6.532], [4.716, 5.544, 7.794], [1.217, 0.707, 10.762], [10.43, 6.488, 9.249], [6.643, 5.344, 6.132], [5.637, 10.237, 9.055], [2.336, 6.854, 8.449], [2.965, 3.714, 7.675], [6.07, 1.26, 8.687], [7.25, 3.186, 11.989], [5.035, 7.046, 11.444], [10.417, 3.417, 6.743], [4.815, 8.59, 6.736], [8.391, 9.974, 12.098], [9.85, 0.458, 8.776], [9.797, 9.678, 11.296], [8.317, 0.4, 13.393], [2.107, 2.506, 12.494], [1.686, 7.191, 11.026], [3.967, 4.629, 5.469], [7.546, 1.38, 8.039], [0.984, 8.976, 9.341], [9.565, 6.382, 17.201], [3.644, 0.997, 6.951], [3.87, 9.921, 6.521], [9.304, 4.615, 6.512], [4.565, 3.496, 11.826], [1.226, 3.705, 5.76], [9.012, 5.849, 9.809], [8.882, 3.448, 11.979], [8.76, 9.914, 6.693], [3.258, 1.998, 5.704], [0.164, 10.223, 9.992], [7.434, 10.291, 10.816], [5.904, 2.201, 9.981], [9.184, 3.828, 13.53], [0.626, 0.724, 13.523], [2.073, 2.758, 8.628], [8.89, 5.242, 16.224], [3.231, 9.112, 22.709], [6.037, 2.066, 17.139], [5.109, 2.804, 20.939], [1.478, 7.997, 22.995], [3.161, 4.716, 19.116], [5.562, 5.266, 20.108], [0.725, 0.418, 16.277], [8.215, 5.32, 20.256], [8.48, 2.607, 20.95], [1.116, 5.118, 20.569], [4.316, 1.941, 18.423], [4.239, 9.129, 19.563], [3.579, 1.619, 20.248], [4.819, 7.642, 20.901], [10.229, 0.084, 24.098], [8.478, 4.182, 24.524], [4.977, 4.181, 24.531], [5.204, 3.936, 16.261], [8.48, 1.376, 24.473], [1.481, 9.436, 24.521], [2.081, 2.887, 17.34], [7.509, 2.614, 15.674], [4.657, 9.486, 17.681], [10.228, 9.112, 22.708], [8.478, 9.434, 24.523], [4.978, 6.625, 24.474], [3.23, 5.332, 24.1], [10.226, 1.335, 22.513], [3.231, 0.081, 24.1], [1.476, 6.626, 24.466], [8.96, 10.474, 20.204], [1.475, 1.377, 24.47], [10.025, 6.451, 20.372], [1.202, 3.879, 18.857], [2.751, 9.046, 15.815], [6.729, 0.082, 24.1], [3.231, 3.862, 22.709], [8.477, 2.746, 22.998], [8.535, 7.76, 20.937], [6.725, 3.863, 22.71], [3.23, 1.335, 22.518], [4.979, 9.433, 24.527], [10.057, 1.552, 20.336], [6.723, 6.586, 22.518], [1.333, 7.628, 20.821], [6.726, 9.114, 22.708], [2.699, 10.469, 19.352], [10.228, 6.584, 22.513], [8.477, 7.997, 22.997], [6.727, 5.331, 24.102], [4.025, 7.788, 16.61], [1.578, 2.401, 20.565], [4.883, 5.076, 18.03], [3.584, 5.817, 16.472], [2.856, 6.327, 20.415], [1.482, 4.184, 24.523], [3.23, 6.585, 22.516], [4.982, 1.376, 24.476], [6.858, 1.607, 19.145], [8.48, 6.623, 24.467], [6.999, 0.283, 20.541], [6.851, 3.643, 20.124], [10.23, 3.86, 22.708], [4.979, 7.995, 22.999], [1.48, 2.746, 22.996], [10.23, 5.332, 24.097], [6.579, 3.886, 18.196], [6.766, 6.919, 20.2], [8.612, 7.321, 18.125], [4.978, 2.745, 23.0], [6.727, 1.337, 22.516], [6.052, 0.022, 14.414], [3.224, 7.472, 18.776], [5.807, 6.866, 18.063], [6.535, 9.019, 19.562], [3.08, 3.64, 15.625], [10.393, 7.255, 16.082], [7.076, 4.581, 14.844], [10.15, 2.622, 18.695], [7.746, 8.586, 12.732], [8.495, 6.283, 13.54], [6.93, 0.249, 16.571], [9.961, 2.127, 15.414], [2.853, 0.566, 17.133], [10.413, 5.594, 14.449], [1.002, 3.869, 15.036], [6.954, 8.748, 17.374], [0.74, 9.193, 14.828], [1.437, 7.002, 13.613], [4.906, 0.13, 20.771], [0.053, 5.653, 18.342]]}, "structure_after_r2SCAN": {"cell_angstrom": [10.5, 10.5, 30.0], "elements": "O Si O Si O O O Si O O Si Si O O Si Si O Si O Si O O O O O O Si O O Si Si O Si O O O O O O O O O Si O Si Si Si Si O O O O O O O O Si Si O O O O Si Si O O Si O O O O Si O O Hf O Hf O O O O O O O Hf Hf O Hf O O O O O O O O O O O Hf O Hf O O O Hf Hf O Hf O Hf O O O O Hf O O O O O Hf Hf Hf O Hf O Hf O O O O O Hf Hf O Hf Hf Hf O Hf O Hf O La O O O Dy O La O O O O La Dy Dy O Dy La O O O", "tags": "10011010111001110001011000111001110010000001100101111000100010110011111012112111111111122212211122222221211122212221212122211111222121122221112211111111111111111111", "positions_angstrom": [[5.766, 7.93, 15.166], [8.084, 5.656, 6.897], [2.458, 1.23, 8.093], [0.89, 1.493, 12.115], [4.348, 6.208, 10.21], [4.621, 7.228, 5.802], [2.506, 3.245, 10.09], [8.967, 0.831, 7.481], [3.896, 7.279, 12.496], [5.746, 8.324, 10.797], [3.002, 3.554, 11.584], [7.81, 8.662, 7.098], [7.625, 8.585, 8.731], [8.401, 6.906, 10.824], [2.413, 6.611, 12.319], [6.635, 9.264, 9.834], [8.011, 5.58, 8.525], [2.859, 3.557, 6.064], [8.404, 7.239, 6.57], [7.792, 6.971, 12.323], [5.014, 1.647, 7.54], [6.285, 6.281, 12.232], [10.015, 2.207, 11.534], [6.356, 9.006, 6.466], [0.539, 3.223, 8.261], [4.599, 8.04, 8.265], [5.849, 2.44, 11.52], [9.217, 4.489, 10.694], [4.506, 1.212, 15.405], [5.016, 5.669, 6.216], [3.93, 6.607, 8.692], [5.496, 1.169, 12.372], [1.222, 7.398, 9.496], [2.514, 4.984, 12.192], [9.648, 1.973, 6.532], [4.716, 5.544, 7.794], [1.285, 0.678, 10.734], [10.43, 6.488, 9.249], [6.643, 5.344, 6.132], [5.637, 10.237, 9.055], [2.336, 6.854, 8.449], [2.965, 3.714, 7.675], [6.07, 1.26, 8.687], [7.296, 3.141, 11.946], [5.079, 7.004, 11.419], [10.417, 3.417, 6.743], [4.815, 8.59, 6.736], [8.428, 9.949, 12.045], [9.85, 0.458, 8.776], [9.834, 9.651, 11.262], [8.307, 0.391, 13.3], [2.196, 2.464, 12.478], [1.744, 7.196, 10.993], [3.967, 4.629, 5.469], [7.546, 1.38, 8.039], [0.984, 8.976, 9.341], [9.632, 6.126, 16.976], [3.644, 0.997, 6.951], [3.87, 9.921, 6.521], [9.304, 4.615, 6.512], [4.612, 3.53, 11.81], [1.226, 3.705, 5.76], [9.026, 5.831, 9.789], [8.941, 3.374, 11.874], [8.76, 9.914, 6.693], [3.258, 1.998, 5.704], [0.189, 10.23, 9.977], [7.464, 10.277, 10.776], [5.914, 2.273, 9.914], [9.286, 3.763, 13.393], [0.665, 0.702, 13.475], [2.073, 2.758, 8.628], [9.05, 4.947, 16.014], [3.438, 8.839, 22.288], [6.169, 1.796, 16.788], [5.298, 2.537, 20.526], [1.686, 7.724, 22.573], [3.333, 4.436, 18.723], [5.749, 5.033, 19.688], [0.782, 0.172, 16.212], [8.415, 5.027, 19.886], [8.676, 2.328, 20.524], [1.328, 4.845, 20.204], [4.469, 1.641, 18.062], [4.439, 8.848, 19.166], [3.766, 1.32, 19.876], [5.031, 7.378, 20.48], [10.437, -0.189, 23.676], [8.685, 3.909, 24.102], [5.184, 3.908, 24.11], [5.296, 3.642, 15.9], [8.688, 1.103, 24.051], [1.688, 9.163, 24.1], [2.236, 2.579, 16.966], [7.693, 2.436, 15.506], [4.815, 9.2, 17.274], [10.436, 8.839, 22.287], [8.685, 9.161, 24.102], [5.186, 6.352, 24.053], [3.438, 5.059, 23.678], [10.433, 1.062, 22.092], [3.438, -0.192, 23.679], [1.683, 6.353, 24.045], [9.154, 10.208, 19.77], [1.682, 1.104, 24.049], [10.226, 6.184, 20.007], [1.41, 3.621, 18.498], [2.834, 8.853, 15.489], [6.936, -0.191, 23.678], [3.439, 3.589, 22.287], [8.684, 2.473, 22.576], [8.742, 7.504, 20.532], [6.932, 3.59, 22.289], [3.438, 1.062, 22.096], [5.187, 9.16, 24.106], [10.238, 1.277, 19.902], [6.931, 6.313, 22.096], [1.559, 7.364, 20.409], [6.934, 8.84, 22.286], [2.88, 10.17, 19.007], [10.436, 6.311, 22.092], [8.685, 7.724, 22.576], [6.935, 5.058, 23.68], [4.103, 7.528, 16.214], [1.756, 2.14, 20.126], [5.019, 4.832, 17.624], [3.713, 5.543, 16.051], [3.067, 6.055, 20.017], [1.689, 3.911, 24.102], [3.437, 6.312, 22.095], [5.19, 1.103, 24.055], [7.039, 1.338, 18.732], [8.687, 6.35, 24.046], [7.188, 0.004, 20.119], [7.029, 3.398, 19.73], [10.437, 3.587, 22.287], [5.186, 7.722, 22.577], [1.688, 2.473, 22.575], [10.437, 5.059, 23.675], [6.702, 3.636, 17.814], [7.017, 6.65, 19.697], [8.609, 6.959, 17.925], [5.185, 2.472, 22.579], [6.935, 1.064, 22.095], [5.964, -0.245, 14.099], [3.426, 7.171, 18.358], [5.957, 6.597, 17.594], [6.718, 8.766, 19.107], [3.198, 3.333, 15.21], [10.341, 7.125, 15.898], [7.183, 4.369, 14.619], [10.306, 2.396, 18.26], [7.78, 8.551, 12.678], [8.547, 6.23, 13.487], [6.99, -0.013, 16.171], [10.094, 2.078, 15.543], [2.981, 0.305, 16.816], [10.511, 5.457, 14.273], [1.094, 3.768, 14.905], [7.062, 8.473, 16.914], [0.711, 9.088, 14.685], [1.468, 6.964, 13.544], [5.115, -0.15, 20.368], [0.231, 5.435, 18.019]]}, "notes_on_the_results": {"known_limit": "Where our DFT code holds a lanthanide's 4f shell in the core, it uses pslibrary's PAW files with an added f projector. That projector was set by agreement with VASP, so a repeat in VASP isn't wholly independent. "}, "run_times": ["melt and quench of 2 cells with the learned potential PET-MAD, 64 runs (164 atoms): 2,774 to 5,912 s each on 4 vCPUs (AMD EPYC, Intel Xeon).", "r²SCAN relaxation in our DFT code, 128 runs (164 atoms): 111 to 2,070 s each on 16 vCPUs (AMD EPYC, Intel Xeon).", "HSE06 single point in our DFT code, 4 runs (164 atoms): 469 to 1,177 s each on 16 vCPUs (AMD EPYC, Intel Xeon)."]}